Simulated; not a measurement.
{"material": "amorphous Ge₂₃Sb₂₂In₆Se₄₉", "nominal_atomic_percent": {"Ge": 23.0, "In": 6.0, "Sb": 22.0, "Se": 49.0}, "how_its_cells_were_made": "A learned potential (a NEP) cooled 6 melts of about 100 atoms (starting temperature 1200 K) at 0.7 K/ps, under 0.3 GPa, and another, PET-MAD, annealed them. VASP, in r²SCAN+rVV10 without spin, then relaxed each glass's atoms and volume at 0 K. The melts were cooled under a load, which was chosen to bring six trial glasses near their measured densities. So fast a quench leaves more disorder than a real glass has, and the composition may really crystallise or unmix.", "cell": "Number 2 of 6. One cell's values scatter about the glass's.", "atoms_in_the_cell": {"Ge": 23, "In": 6, "Sb": 22, "Se": 49}, "structure": {"method": "A learned potential's quench, last relaxed in r²SCAN+rVV10 by our DFT code.", "cubic_cell_side_angstrom": 14.104, "positions_angstrom": {"Ge": [[11.23, 4.79, 0.63], [5.33, 11.0, 1.61], [10.58, 9.61, 7.91], [7.9, 0.7, 0.34], [7.83, 5.58, 9.46], [2.86, 7.81, 2.86], [8.58, 8.88, 12.98], [11.29, 8.22, 5.9], [13.18, 7.41, 2.12], [3.99, 4.38, 1.01], [13.46, 7.8, 4.56], [8.31, 2.6, 12.66], [7.72, 5.48, 0.08], [0.2, 4.25, 2.97], [5.03, 4.74, 7.55], [11.66, 11.87, 7.94], [2.1, 13.68, 12.48], [6.99, 9.52, 11.15], [13.25, 13.34, 10.35], [3.27, 4.72, 4.33], [6.83, 12.38, 3.22], [1.74, 12.67, 0.73], [0.91, 6.07, 10.8]], "In": [[11.64, 6.15, 10.12], [12.83, 0.59, 0.07], [5.82, 13.55, 11.23], [10.13, 11.64, 1.33], [13.76, 2.95, 11.29], [11.37, 4.49, 4.76]], "Sb": [[9.51, 2.45, 7.24], [6.86, 6.93, 2.15], [8.3, 6.11, 6.5], [8.11, 10.06, 7.0], [3.9, 10.04, 7.99], [4.85, 9.84, 12.83], [6.42, 8.4, 8.72], [2.98, 7.73, 12.17], [3.64, 2.72, 11.1], [10.67, 0.14, 4.67], [13.62, 9.24, 0.24], [1.91, 9.6, 10.39], [5.58, 6.35, 11.24], [3.58, 11.11, 5.09], [4.44, 1.42, 2.73], [5.77, 3.96, 12.91], [4.8, 0.97, 5.73], [0.36, 12.17, 3.01], [9.36, 12.98, 11.82], [2.38, 7.68, 7.08], [8.82, 8.37, 4.75], [2.82, 13.0, 8.49]], "Se": [[3.8, 5.63, 9.4], [14.03, 5.47, 5.09], [2.45, 13.98, 6.06], [12.19, 3.23, 2.47], [10.97, 6.58, 2.56], [6.76, 3.48, 8.52], [4.28, 0.88, 12.94], [13.09, 6.55, 12.28], [3.65, 12.83, 2.29], [7.27, 12.6, 13.61], [11.0, 8.72, 10.03], [1.91, 9.58, 1.26], [13.17, 12.52, 12.59], [13.84, 11.57, 8.88], [0.69, 5.78, 1.29], [11.93, 2.18, 6.15], [3.94, 11.69, 11.28], [0.49, 7.98, 8.86], [1.29, 1.04, 0.39], [11.17, 6.1, 7.01], [8.73, 3.88, 5.02], [1.79, 2.71, 3.67], [11.68, 2.34, 12.62], [4.87, 9.32, 3.63], [12.28, 12.5, 5.74], [1.07, 9.26, 5.38], [0.72, 0.94, 9.89], [8.7, 0.11, 6.56], [12.44, 10.59, 2.28], [5.42, 3.98, 3.14], [7.95, 0.98, 10.76], [7.84, 11.61, 10.17], [9.37, 6.66, 12.85], [11.06, 13.76, 9.38], [7.65, 9.18, 1.1], [9.08, 11.69, 3.75], [4.48, 6.91, 0.98], [5.87, 12.43, 5.5], [5.63, 6.41, 5.98], [1.8, 3.9, 12.48], [4.83, 0.38, 8.85], [7.08, 0.73, 2.73], [3.37, 3.41, 6.49], [9.78, 4.32, 10.15], [10.44, 10.39, 13.12], [10.18, 0.14, 1.06], [9.01, 3.85, 1.33], [13.64, 4.56, 9.23], [13.1, 0.19, 2.87]]}}, "density": {"method": "The volume that VASP's r²SCAN+rVV10 gave after the learned potential's quench.", "known_error": "It was about 4% under the measured density in 32 chalcogenide glasses and films.", "g_per_cm3": 5.27}, "thermal_conductivity": {"method": "Calculated by the harmonic theory of Allen and Feldman, in r²SCAN+rVV10 without spin, by our plane-wave PAW DFT code. That relaxed the cell's atoms again at its volume, to 0.003 eV/Å, and found its force constants by perturbation theory, at 300 eV and Γ. They were interpolated to 4×4×4 wavevectors. The long-ranged forces of the Born charges are left out in this cell, where the filled and empty levels at that k-point, which may be a defect's, lie within 0.5 eV, and the levels there are smeared by 0.05 eV. A mode's diffusivity sums its couplings to the others by the heat flux, and we gave that sum's delta function a Gaussian's standard deviation of 0.37 meV, which is four spacings of the lower half of the modes. The modes have Bose–Einstein statistics, and the structure is frozen at every temperature. Anharmonicity, the long free paths of sound waves, any electrons' heat and a film's interfaces are left out.", "known_error": "It usually reads low, and it failed its check on changes. For about 35 chalcogenide glasses and films at room temperature, it gave a median of about 0.75 of the measured value, and 0.6 to 1.15 for eight in ten. Most bulk selenides read about 0.7, as did Ge₂Sb₂Te₅, the best-measured film, while one laboratory's films and two Te-rich glasses mostly read high. It followed the changes among bulk Ge–Ga–Se glasses, but among like tellurides it did worse than assuming none. Other temperatures are unchecked, and many such glasses soften or crystallise below 600 K.", "at_300_k_w_per_m_k": 0.184, "along_x_y_and_z_at_300_k_w_per_m_k": [0.178, 0.207, 0.167], "by_temperature_w_per_m_k": {"100 K": 0.166, "150 K": 0.177, "200 K": 0.181, "250 K": 0.183, "300 K": 0.184, "400 K": 0.185, "500 K": 0.186, "600 K": 0.186}}, "run_times": ["r²SCAN+rVV10 relaxation, perturbation theory and Allen–Feldman sums in our DFT code (100 atoms): 955 s on 16 vCPUs (AMD EPYC)."]}